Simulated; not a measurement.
{"formula": "Nb4SiSb2", "space_group": "I4/mcm", "property": "optical response and colour of a metal", "method": {"name": "r²SCAN", "program": "dft", "known_error": "In our tests on 21 metals, its reflectance near 633 nm missed the measured one by 4 percentage points in the median, but by 19 to 28 in copper, TiN and AuAl₂, and in an earlier test by 38 in VN."}, "notes": ["The spectrum is that of independent particles, without local fields or spin–orbit coupling. The free electrons' damping isn't calculated, but taken as 0.1 eV. The transitions between bands are smeared by 0.1 eV, and their lifetimes, which would smooth peaks and dips, are left out.", "A reflectance is a flat surface's at normal incidence, and the colour is that of its mirror reflection in daylight. They and ε are means over polarisations. The film is free-standing and has that mean ε, and the sunlight is AM1.5G. The sphere is far smaller than the wavelength, and a value for a range is a mean over photon energy.", "The lowest plasmon is taken as the first energy at which ε₁ rises through zero with an ε₂ under 2, or under 5 if that zero is sharp. The strongest peak of energy loss can lie far higher. Over 8 eV ε₁ often grazes zero, so the plasmon can be many eV wide, and another zero could have counted. Its energy hasn't been tested against measurement."], "structure": {"cell": {"a": 10.449, "c": 4.921}, "sites": [["Nb", "16k", 0.0842, 0.205, 0], ["Si", "4a", 0, 0, 0.25], ["Sb", "8h", 0.1423, 0.6423, 0]], "relaxed_in": "r²SCAN", "starting_structure": "a calculated one, made by putting other elements into a structure from the Materials Project or the Crystallography Open Database and relaxing it with the learned potential PET-OMat"}, "values": {"unscreened_plasma_energy_of_free_electrons_eV": 3.12, "least_unscreened_plasma_energy_over_polarisations_eV": 2.66, "polarisation_of_plasmon_and_onset": "along c", "lowest_plasmon_eV": 19.74, "interband_onset_eV": null, "reflectance_percent": {"450 nm": 49, "550 nm": 53, "633 nm": 52, "650 nm": 53}, "permittivity_at_633_nm": {"ε1": 6.0, "ε2": 23}, "interband_ε2": {"0.5 eV": 37, "0.75 eV": 30, "1 eV": 25, "1.25 eV": 23, "1.5 eV": 27, "2 eV": 23, "3 eV": 17, "5 eV": 12}, "colour_CIELAB": {"L*": 78, "a*": -2, "b*": 4, "C*": 4}, "sunlight_absorbed_by_an_opaque_piece_percent": 47, "daylight_through_a_10_nm_film_percent": 20, "width_of_hyperbolic_range_eV": 0.0, "absorption_of_a_small_sphere_in_water_um2_per_um3": {"400 to 700 nm": 12, "700 to 1350 nm": 4.3}, "mean_interband_ε2_from_800_to_2500_nm": 27}, "ground_state": {"method": "r²SCAN", "program": "dft", "energy_above_hull_meV_per_atom": 0, "magnetic_order": "none"}, "notes_on_the_results": {"notes": ["The free electrons' plasma energy is 3.12 eV (2.7 across c and 3.9 along c). The plasmon is given for light polarised along c, where the crystal conducts best. That polarisation's ε₁ first rises through zero at 0.83 eV, but with an ε₂ of 20 that is too damped to count as a plasmon. The lowest zero that is sharp, or has little loss, is the plasmon at 19.74 eV.", "For light polarised along c, the ε₂ of the transitions between bands is already over 1 at 0.3 eV, the lowest energy that is looked at, so no onset is given. A clear window, in which it stays under 1 just above the plasmon, is looked for only where the plasmon lies under 5 eV.", "At 633 nm, depending on the polarisation, it reflects 54% across c and 49% along c, a contrast of 5 points.", "The absorption of a small sphere of it in water has no strong, clear peak between 0.5 and 5 eV, but rises to 42 μm² per μm³ by 5 eV. The sphere's plasmon needs ε₁ near −3.5 and a small ε₂.", "From 0.53 eV to 0.83 eV, ε₁ is negative for one polarisation and positive for another, and that is the widest of several such stretches. But to count as hyperbolic it has to be larger in size than ε₂ in both, and no such range is 0.05 eV wide. Within that stretch it comes nearest at 0.76 eV, where ε is 9.9 + 39i across c and −5.3 + 20i along c."]}, "run_times": {"this_property": ["r²SCAN single point with independent-particle optics (14 atoms, 320 k-points, 80-point k-mesh for the optics, 206 bands, k·p interpolation between the k-points): 1.8 min on 4 vCPUs (AMD EPYC)."]}}